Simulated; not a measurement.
{"formula": "Y2Pd4GaSn3", "space_group": "P-4m2", "property": "relaxed structure and formation energy", "method": {"name": "r²SCAN", "program": "dft", "known_error": "On alloys and other crystals with few anions or none in our tests, it missed measured formation enthalpies by 0.05 eV per atom and volumes by 1.5% on average. Its competing phases and elements may have used any of our builds. Put on one zero, their energies agreed within 0.13 meV per atom in nine of ten, but about one magnetic run in fifty ended in another state."}, "notes": ["A learned potential took the relaxation's first steps, and DFT finished it. No distortion of lower symmetry was looked for, except any that an order of spins or orbitals brings, so the crystal may be unstable against one.", "The values with spin–orbit coupling rest on a further run, with no atom moved. All the others leave it out.", "The hull is built from a list of measured and predicted phases of these elements, in the same method. Most of those were relaxed by a learned potential and then loosely by DFT, which in a few left the potential's cell as it was.", "In our tests the cohesive energies of 22 transition metals missed by 0.4 eV per atom on average, and a compound carries its elements' errors in proportion.", "The states at the Fermi level are averaged over about 0.1 eV.", "A label such as Pd1 counts that element's sites, in the structure's order.", "Our list of phases has no other structure of this formula, so none was compared.", "r²SCAN puts grey tin, the reference for Sn, about 0.1 eV per atom too far below white tin, the metal (against the real difference in Mehl et al., arXiv:2010.07168). So a metal's formation energy can be about 0.1 eV too high for each Sn atom, as our fit to measured intermetallics also finds, with a wide scatter. That changes its energy above the hull only where elemental Sn is a competing phase."], "structure": {"cell": {"a": 4.364, "c": 10.905}, "sites": [["Y", "2g", 0, 0.5, 0.2556], ["Pd", "1a", 0, 0, 0], ["Pd", "1b", 0.5, 0.5, 0], ["Pd", "2g", 0, 0.5, 0.6294], ["Ga", "1c", 0.5, 0.5, 0.5], ["Sn", "1d", 0, 0, 0.5], ["Sn", "2g", 0, 0.5, 0.8645]], "relaxed_in": "r²SCAN", "before_relaxation": {"source": "a guess, made by putting other elements into a known structure and scaling its cell", "space_group": "P-4m2", "cell": {"a": 4.479, "c": 10.437}, "sites": [["Y", "2g", 0, 0.5, 0.2529], ["Pd", "1a", 0, 0, 0], ["Pd", "1b", 0.5, 0.5, 0], ["Pd", "2g", 0, 0.5, 0.6298], ["Ga", "1c", 0.5, 0.5, 0.5], ["Sn", "1d", 0, 0, 0.5], ["Sn", "2g", 0, 0.5, 0.8732]]}}, "values": {"formation_energy_eV_per_atom": -0.762, "energy_above_hull_meV_per_atom": 63, "cohesive_energy_eV_per_atom": 4.49, "band_gap_eV": 0.0, "states_at_fermi_level_per_eV_per_atom": 0.46, "unenhanced_sommerfeld_coefficient_mJ_per_K2_per_mol_of_atoms": 1.08, "density_g_per_cm3": 8.23, "volume_Å3_per_atom": 20.77, "magnetic_order": "none", "formation_energy_with_spin_orbit_eV_per_atom": -0.759, "band_gap_with_spin_orbit_eV": 0.0, "states_at_fermi_level_with_spin_orbit_per_eV_per_atom": 0.46, "dimensions_of_bonding": 3, "is_polar": false, "nearest_neighbours_Å": {"Pd–Sn": 2.56, "Pd–Ga": 2.6, "Y–Pd": 3.33}, "neighbours": {"Y": "8 Pd (4 at 3.33 and 4 at 3.54 Å), 6 Sn (4 at 3.35 and 2 at 3.44 Å) and 2 Ga at 3.44 Å", "Pd1 and Pd2": "4 Sn at 2.64 Å, 4 Pd at 3.09 Å and 4 Y at 3.54 Å", "Pd3": "3 Sn (1 at 2.56 and 2 at 2.60 Å), 2 Ga at 2.60 Å and 4 Y at 3.33 Å", "Ga": "4 Pd at 2.60 Å, 4 Sn at 3.09 Å and 4 Y at 3.44 Å [distorted cuboctahedron]", "Sn1": "4 Pd at 2.60 Å, 4 Ga at 3.09 Å and 4 Y at 3.44 Å [distorted cuboctahedron]", "Sn2": "5 Pd (1 at 2.56 and 4 at 2.64 Å) and 4 Y at 3.35 Å"}, "lowest_mixture_of_other_formulas": [{"formula": "YPdSn", "space_group": "Pnma", "share_of_atoms": 0.6, "formation_energy_eV_per_atom": -0.989, "structure_is_from": "the Materials Project"}, {"formula": "PdGa", "space_group": "P2_13", "share_of_atoms": 0.2, "formation_energy_eV_per_atom": -0.656, "structure_is_from": "the Materials Project"}, {"formula": "PdSn", "space_group": "Pnma", "share_of_atoms": 0.2, "formation_energy_eV_per_atom": -0.503, "structure_is_from": "the Materials Project"}], "energy_above_that_mixture_meV_per_atom": 63}, "notes_on_the_results": {"notes": ["The formation energy is relative to hcp Y (ferromagnetic in r²SCAN, unlike the real metal; the moments lower that metal by about 40 meV per Y atom), fcc Pd (ferromagnetic in r²SCAN, unlike the real metal; the moments lower that metal by about 10 meV per Pd atom), α-Ga and grey Sn.", "No lower state came from starting with parallel or opposed spins."]}, "run_times": {"relaxation_and_ground_state": ["The learned potential PET-MAD, first guess at the structure, which DFT may not use (10 atoms): 11 s on 4 vCPUs (Intel Xeon).", "r²SCAN single point, 8 runs: from 12 s (10 atoms, 144 k-points, light settings) to 49 s (20 atoms, 72 k-points, spin-polarised, light settings) on 4 vCPUs (AMD EPYC), summing to 3.1 min.", "r²SCAN single point, 2 runs (20 atoms, 72 k-points, spin-polarised, light settings): 21 to 26 s each on 16 vCPUs (AMD EPYC).", "r²SCAN relaxation (10 atoms, 196 k-points, 5 steps): 9 s on 16 vCPUs (AMD EPYC).", "r²SCAN single point with band energies (10 atoms, 256 k-points, bands at 121 k-points): 12 s on 16 vCPUs (AMD EPYC).", "r²SCAN single point with density of states (10 atoms, 147 k-points, 1,176-point k-mesh for the density of states): 13 s on 16 vCPUs (AMD EPYC).", "r²SCAN+SOC single point with density of states (10 atoms, 147 k-points, 1,176-point k-mesh for the density of states): 39 s on 16 vCPUs (AMD EPYC).", "Together these used 45 vCPU-minutes."]}}